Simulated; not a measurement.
{"formula": "BaBPO5", "space_group": "P3_221", "property": "point defect", "of": {"defect": "B vacancy"}, "method": {"name": "r²SCAN supercell at one k-point, searched from several starting structures in PBEsol, corrected for its size, and set against HSE06's band edges", "program": "VASP 6.6.1, with our DFT code for the band edges and the permittivity, and pydefect 0.10.1 for the correction"}, "notes": ["At a charge of −1 or above, the vacancy's holes can bond the anions around it in many ways. So further starting structures brought those anions together, or moved one towards the empty site. The most promising new structures, if any, were also relaxed in r²SCAN, and count where it finds them clearly lower. A still lower one isn't ruled out.", "The remaining notes are on the crystal's structure and ground state.", "The gap in r²SCAN is typically 20 to 30% too narrow, by our tests."], "caution": "Some of these results are doubtful; see the notes after them.", "structure": {"cell": {"a": 7.136, "c": 6.996}, "sites": [["Ba", "3a", 0.3939, 0, "2/3"], ["B", "3a", 0.9069, 0, "2/3"], ["P", "3b", 0.3891, 0, "1/6"], ["O", "3b", 0.9596, 0, "1/6"], ["O", "6c", 0.1391, 0.3216, 0.9633], ["O", "6c", 0.1433, 0.5702, 0.7006]], "relaxed_in": "r²SCAN", "starting_structure": "a measured one from the Crystallography Open Database"}, "values": {"host_band_gap_eV": 7.53, "stable_charges": [1, 0, -2, -3], "transition_levels": [{"charges": "+1/0", "above_valence_band_eV": 1.43, "below_conduction_band_eV": 6.1}, {"charges": "0/-2", "above_valence_band_eV": 2.38, "below_conduction_band_eV": 5.15}, {"charges": "-2/-3", "above_valence_band_eV": 3.12, "below_conduction_band_eV": 4.41}], "formation_energy_with_fermi_level_at_valence_band_top_eV": {"+3": null, "+2": null, "+1": 2.86, "0": 4.29, "-1": 6.93, "-2": 9.06, "-3": 12.18}, "formation_energy_with_fermi_level_in_mid_gap_eV": 0.89, "growth_for_these_energies": {"favours_the_defect": "most", "chemical_potentials_from_elements_at_0_K_eV": {"B": -5.0}, "in_equilibrium_with": ["O₂ gas at 1000 K and 1 bar", "solid Ba₂P₂O₇ from the Materials Project"]}, "opposite_growth": {"chemical_potentials_from_elements_at_0_K_eV": {"B": -1.03}, "in_equilibrium_with": ["elemental P", "solid Ba₃(PO₄)₂ from the Materials Project", "solid BaB₄O₇ from the Materials Project"], "adds_to_formation_energy_eV": 3.97}, "unpaired_electrons": {"+1": 2, "0": 1, "-2": 1, "-3": 0}, "capture_of_a_carrier": {"charge_before": -2, "captures": "electron", "zero_phonon_line_eV": 4.41, "relaxation_energy_eV": 1.34, "mean_phonon_energy_meV": 96, "huang_rhys_factor": null, "classical_barrier_to_nonradiative_capture_eV": 1.77, "emission_peak_if_radiative_eV": 3.08, "emission_width_at_300_K_eV": 0.86}}, "ground_state": {"method": "r²SCAN", "program": "our DFT code", "energy_above_hull_meV_per_atom": 0, "magnetic_order": "none"}, "notes_on_the_results": {"notes": ["Charges from +3 to −3 were calculated, in a supercell of 72 atoms whose images lie 10.0 Å apart. There, at one mean-value k-point, away from Γ, VASP relaxed 56 defect structures with PBEsol, and then, with r²SCAN, the best at each charge that the defect held. A relaxation stops, often at its first step in the second functional, once it is predicted to gain under 4 meV more in the first or 8 meV in the second, and that gain is counted. One that runs out of steps may have up to 50 meV left. The size correction (after Kumagai and Oba) uses a static permittivity of 7.8.", "Aligned by the mean electrostatic potential, HSE06's valence-band top lies 0.85 eV below r²SCAN's, and its conduction-band bottom 0.31 eV above r²SCAN's, whose gap is 6.37 eV with the supercell's settings. Unless it is said below, a deep level stays put while those edges move, so its depth changes by that edge's shift.", "The level (0/−2) takes more than one electron at once (negative U), and there the charge −1 lies 0.25 eV higher.", "At a charge of −3, its 4 nearest O (at first 1.44 to 1.52 Å away) move about 0.45 Å outwards. At a charge of −2, with one unpaired electron and 81% of the atoms' spin on two O, its 4 nearest O (at first 1.44 to 1.52 Å away) move by 0.2 to 0.5 Å outwards. At a charge of 0, with one unpaired electron and 90% of the atoms' spin on two O, one O atom nearby moves 1.2 Å, and then has 1 O at 1.34 Å, while one other O atom moves 0.6 Å away from the site. At a charge of +1, with two unpaired electrons and 92% of the atoms' spin on two O, its 4 nearest O (at first 1.44 to 1.52 Å away) move by up to 0.5 Å outwards and 0.5 Å inwards, and two O have formed a bond of 1.23 Å.", "At a charge of +3 it or the atoms near it can rearrange, but the best such structure that was found didn't come out stable: one O atom nearby moves 1.2 Å, into the empty site, and then has 2 O at 1.36 to 1.45 Å, while 3 other O atoms move 0.8 to 1.1 Å, and 4 atoms have between them formed 3 O–O bonds of 1.36 to 1.54 Å.", "At a charge of −2 the defect can capture an electron from the conduction-band bottom, which frees 4.41 eV. The atoms then move, by 3.5 amu^½ Å in mass-weighted distance, and give 1.34 eV to phonons, so the emission peaks at 3.08 eV. Of that relaxation, 0.51 eV is the correction for the cell's size, mostly for the ions' polarisation beyond it. The motion and its forces are only those within the cell. By the forces that set off that motion, the phonons' mean energy is 96 meV, and so the Huang–Rhys factor is 14. That makes the band 0.84 eV wide at half its height in the cold, and 0.86 eV at 300 K. The two states' parabolas cross 1.8 eV up, which is the classical barrier to capture without light. Any error in HSE06's gap passes into these energies. Stiff modes rule the phonons' mean energy, and far softer ones the atoms' motion, so that Huang–Rhys factor can't be trusted. The electron is taken from its band's edge, though by this method it first traps itself in this crystal, by 1.32 eV, which would lower the zero-phonon line by as much. In our tests in GaN, this method's emission peaks were 0.15 to 0.9 eV too low.", "Where this defect's charge is +3, an atom has left its site, or a carrier lies some way off, so the defect has no clear centre. The size correction's point charge is then put at whichever of several places, among the defect's parts, makes the correction largest. One point charge describes so extended a defect only roughly, so that energy and its levels are less sure.", "O₂ is taken as no richer than at 1000 K and 1 bar, and all else is at 0 K. With the Fermi level less than 3.47 eV below the conduction-band bottom its energy is below zero, so it would form until it had pushed the Fermi level back.", "The size correction reaches 2.5 eV, so the energy at a charge of +3 and −3 is less sure. Each charge's spin was chosen at a k-point that splits degenerate levels, and in PBEsol unless another came close there, so a higher one may be the true one. Only the nearest neighbours are listed, so longer bonds may be left out. HSE06 often makes so wide a gap too narrow, by a few tenths of an eV or, in the widest, by over 2 eV, so levels may lie further from one edge or both than is given, and one just inside the true gap may be missed. The edges' error also passes into the formation energies of charged states, and of those with a shallow or localised carrier.", "At one or more charges, the potentials at the distant atoms, on which the correction for the supercell's size is aligned, disagree among themselves. So that correction is unusually uncertain there, and the values that it's likeliest to spoil aren't given."], "on_the_method": {"known_error": "This sort of defect wasn't checked systematically, but donors' levels deeper than 0.1 eV were 0.4 eV from measured ones on average, and anion vacancies' 0.6 eV; formation energies were 0.5 eV off for Schottky and Frenkel pairs, nearly all in halides, and a like calculation of neutral oxygen vacancies was 0.8 eV off."}}, "run_times": {"this_property": ["Our DFT code, r²SCAN single point (24 atoms, 48 k-points): 18 s on 4 vCPUs (Intel Xeon Platinum 8375C).", "Our DFT code, HSE06 single point (24 atoms, 18 k-points): 37 s on 16 vCPUs (AMD EPYC).", "Our DFT code, r²SCAN single point with band energies (24 atoms, 80 k-points, bands at 4 k-points): 21 s on 4 vCPUs (Intel Xeon 6975P-C).", "Our DFT code, r²SCAN DFPT Γ-point phonons, permittivity and Born charges with their ground state (24 atoms, 48 k-points, further k-points of its own for the field's response): 55 s on 16 vCPUs (AMD EPYC).", "pydefect, finite-size charge corrections, 65 runs: 2 to 5 s each on 4 vCPUs, summing to 3.0 min.", "Its runs, timed or not, include those on the perfect crystal, and any on an element, but not those behind its hull of competing phases."]}}